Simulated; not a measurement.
{"formula": "TlZn2F5", "space_group": "Cmcm", "property": "spin–orbit splittings at the band edges", "method": {"name": "r²SCAN with spin–orbit coupling", "program": "dft", "known_error": "In our tests on 11 semiconductors with no atom heavier than tellurium, r²SCAN's split-off energies were typically 5% under the measured ones (in Carrier and Wei, arXiv:cond-mat/0403409), while its gaps are usually too narrow, and its spin splittings have had only one test against measurement (Sakano et al., arXiv:1205.3005)."}, "notes": ["The bands, and so the gap, were made self-consistent with spin–orbit coupling, with no atom moved.", "The crystal has an inversion, which with time reversal keeps every level twofold, so no band's spins are split.", "Coordinates of k are in the reciprocal axes of the conventional cell.", "The remaining notes are on the crystal's structure and ground state.", "Without spin–orbit coupling, the gap in r²SCAN of a halide of Tl or Pb is typically about 10% too narrow."], "structure": {"cell": {"a": 4.244, "b": 10.046, "c": 10.553}, "sites": [["Tl", "4c", 0, 0.0457, 0.25], ["Zn", "8f", 0, 0.3539, 0.0608], ["F", "4c", 0, 0.3122, 0.25], ["F", "8f", 0, 0.1768, 0.533], ["F", "8f", 0, 0.4508, 0.6057]], "relaxed_in": "r²SCAN", "starting_structure": "a calculated one from the Alexandria database"}, "values": {"r²SCAN_gap_without_the_coupling_eV": 3.75, "r²SCAN_gap_with_the_coupling_eV": 3.65, "valence_top_at": "near k = (0.56, 0, 0)", "conduction_bottom_at": "zone-boundary point k = (0, 1, 0)", "valence_spin_splitting_meV": 0, "valence_spin_splitting_coefficient_α_eV_Å": 0, "conduction_spin_splitting_meV": 0, "conduction_spin_splitting_coefficient_α_eV_Å": 0}, "ground_state": {"method": "r²SCAN", "program": "dft", "energy_above_hull_meV_per_atom": 70, "magnetic_order": "none"}, "notes_on_the_results": {"notes": ["Without the coupling, neither edge is a threefold level that lies clear of the other bands, so no split-off energy is given."]}, "run_times": {"this_property": ["r²SCAN+SOC single point with band energies (16 atoms, 48 k-points, with a search for the band edges over many further k-points): 16 s on 16 vCPUs (Intel Xeon)."]}}